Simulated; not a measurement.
{"formula": "Pb3(AsO4)2", "space_group": "P2_1/c", "property": "electric field gradients and quadrupole couplings", "method": {"name": "r²SCAN", "program": "dft", "known_error": "In our tests on 74 crystals, 83 quadrupole couplings of various elements lay typically 10% from the measured ones, and within 25% four times in five, though small ones can be far off."}, "notes": ["The gradients are for atoms at rest. Vzz is the tensor's principal value of largest size. A coupling is the size of eQVzz/h, for the isotope's tabulated quadrupole moment Q (Stone, IAEA, INDC(NDS)-0833, 2021). A site's number counts its element's sites in the structure's order.", "Spin–orbit coupling is left out, which can move the gradients at and beside Pb. In our tests it moved some heavy elements' by next to nothing, and Bi's in Bi₂Se₃ by over half.", "We haven't compared a gradient at Pb1 and Pb2 with measurement, so the known error doesn't cover it.", "The remaining notes are on the crystal's structure and ground state.", "The gap in r²SCAN is typically 20 to 30% too narrow, by our tests.", "With spin–orbit coupling a gap in r²SCAN is usually too narrow, so it needn't be nearer the real one than the gap without."], "values": {"sites": {"Pb1": {"Vzz_1e21_V_per_m2": -7.66, "asymmetry": 0.29}, "Pb2": {"Vzz_1e21_V_per_m2": -23.1, "asymmetry": 0.35}, "As": {"Vzz_1e21_V_per_m2": 4.0, "asymmetry": 0.73, "Vzz_axis": "at 79° to its shortest bond (to O)", "isotope": "75As", "quadrupole_coupling_size_MHz": 30.1, "highest_NQR_line_MHz": 16.3}, "O1": {"Vzz_1e21_V_per_m2": 13.2, "asymmetry": 0.18, "isotope": "17O", "quadrupole_coupling_size_MHz": 8.2, "highest_NQR_line_MHz": 2.44}, "O2": {"Vzz_1e21_V_per_m2": 11.1, "asymmetry": 0.32, "isotope": "17O", "quadrupole_coupling_size_MHz": 6.86, "highest_NQR_line_MHz": 2.02}, "O3": {"Vzz_1e21_V_per_m2": 12.5, "asymmetry": 0.11, "isotope": "17O", "quadrupole_coupling_size_MHz": 7.75, "highest_NQR_line_MHz": 2.32}, "O4": {"Vzz_1e21_V_per_m2": 11.4, "asymmetry": 0.37, "isotope": "17O", "quadrupole_coupling_size_MHz": 7.04, "highest_NQR_line_MHz": 2.06}}}, "structure": {"cell": {"a": 7.511, "b": 6.221, "c": 9.434, "beta": 114.78}, "sites": [["Pb", "2a", 0, 0, 0], ["Pb", "4e", 0.3776, 0.0882, 0.7873], ["As", "4e", 0.2028, 0.5181, 0.9026], ["O", "4e", 0.0359, 0.0354, 0.7203], ["O", "4e", 0.255, 0.201, 0.5233], ["O", "4e", 0.2799, 0.7378, 0.0162], ["O", "4e", 0.3195, 0.0306, 0.2844]], "relaxed_in": "r²SCAN", "starting_structure": "a measured one from the Crystallography Open Database"}, "ground_state": {"method": "r²SCAN", "program": "dft", "energy_above_hull_meV_per_atom": 0, "magnetic_order": "none"}, "notes_on_the_results": {"notes": ["By Löwdin's projections, As's p orbital along the axis of Vzz holds 0.68 electrons, and the two across it 0.67 each on average. These counts move charge from anions to cations, so they compare only between sites with like neighbours, and to about 0.03 electron. In our tests an imbalance of under 0.2 electron followed the gradient poorly."]}, "run_times": {"this_property": ["r²SCAN single point with electric field gradients (26 atoms, 100 k-points): 17 s on 16 vCPUs (AMD EPYC).", "r²SCAN single point (26 atoms, 100 k-points): 26 s on 16 vCPUs (AMD EPYC).", "Together these used 11 vCPU-minutes."]}}